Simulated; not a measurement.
{"formula": "MnTe2", "space_group": "P-3m1", "property": "one free layer's structure and bands, and the energy to peel it off the crystal", "method": {"name": "r²SCAN+rVV10", "program": "dft", "known_error": "Layers with moments or a Hubbard U are all but untested against measurement, and in our tests of r²SCAN+rVV10 on others its exfoliation energies lay within the wide scatter of measurements for three crystals and 35% under the one measurement for a fourth, and of gapless layers only graphene has been compared, whose work function it put 0.3 eV too low."}, "notes": ["Energies are for each Å² that the layer has in the crystal.", "The layer's values leave out spin–orbit coupling.", "The free layer keeps the order of spins that it has within the crystal, and no other was tried.", "r²SCAN can give a metal moments that the real one lacks, so the layer's may be false, and so may the bands that it has with them.", "The shortest contact between the crystal's layers is Te–Te.", "The layer was relaxed with about 14 Å of vacuum between its images, keeping its symmetry, and wasn't tested for distortions or unstable vibrations. Its cell is converged to about 0.3% by its stress, with any steps made between relaxations in fixed cells.", "The space group and the ground state are the bulk crystal's, as are the sizes of the errors in the later notes, though their warnings about the method hold for the layer too.", "The remaining notes are on the crystal's structure and ground state.", "r²SCAN+rVV10 can give a metal moments that are too large, or that the real one lacks, and can choose the wrong order.", "r²SCAN's large moments on Mn made several metals' volumes over 5% too large in our tests."], "values": {"exfoliation_energy_meV_per_Å2": 24.6, "exfoliation_energy_meV_per_atom": 109, "layer_band_gap_eV": 0.0, "layer_states_at_fermi_level_per_eV_per_atom": 0.39, "layer_work_function_eV": 4.86, "layer_magnetic_order": "ferromagnetic", "layer_net_moment_μB_per_formula_unit": 3.08, "layer_thickness_between_outermost_nuclei_Å": 3.15, "layer_strain_when_freed_percent": -3.2, "layer_spacing_in_the_crystal_Å": 5.94, "shortest_contact_between_layers_Å": 3.71}, "structure": {"free_layer": {"layer_group_in_its_standard_setting": "p-3m1", "cell": {"a": 3.792, "b": 3.792, "gamma": 120.0}, "columns": ["element", "x", "y", "height_Å", "moment_within_its_sphere_μB"], "atoms": [["Mn", 0.0, 0.0, 0.0, 3.54], ["Te", 0.3333, 0.6667, -1.574, -0.18], ["Te", 0.6667, 0.3333, 1.574, -0.18]], "relaxed_in": "r²SCAN+rVV10"}, "bulk_crystal": {"cell": {"a": 3.916, "c": 5.943}, "sites": [["Mn", "1a", 0, 0, 0], ["Te", "2d", "1/3", "2/3", 0.253]], "relaxed_in": "r²SCAN+rVV10", "starting_structure": "a calculated one from the Alexandria database"}}, "ground_state": {"method": "r²SCAN+rVV10", "program": "dft", "energy_above_hull_meV_per_atom": 0, "magnetic_order": "ferromagnetic"}, "run_times": {"this_property": ["r²SCAN+rVV10 single point, 6 runs (3 atoms, spin-polarised): from 10 s (196 k-points, cell with vacuum) to 45 s (2,156 k-points) on 4 vCPUs (AMD EPYC), summing to 2.4 min.", "r²SCAN+rVV10 single point (3 atoms, 2,156 k-points, spin-polarised): 29 s on 16 vCPUs (AMD EPYC).", "r²SCAN+rVV10 relaxation in a fixed cell, 5 runs (3 atoms, 196 k-points, spin-polarised, cell with vacuum): from 7 s (3 steps) to 9 s (4 steps) on 16 vCPUs (AMD EPYC), summing to 41 s.", "r²SCAN+rVV10 single point with band energies (3 atoms, 225 k-points, bands at 115 k-points, spin-polarised, cell with vacuum): 10 s on 16 vCPUs (AMD EPYC).", "Together these used 31 vCPU-minutes."]}}